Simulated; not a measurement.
{"formula": "SrTaO3", "space_group": "Imma", "property": "Bader charges", "method": {"name": "r²SCAN, with Bader's analysis of the density", "program": "our DFT code", "known_error": "In our tests on over 100 crystals, our DFT code's and VASP's mean charges of an element differed by 0.01 e in the median, and by about 0.3 e at most, in perchlorates, where our DFT code's match a calculation with all the electrons."}, "notes": ["A Bader charge is not an oxidation state: in a salt it's usually smaller, and in an alloy it also counts how the atoms share the space.", "Our own script averages the atoms' charges, and gives any maximum of the density on a bond between two like atoms of a non-metal or metalloid to those atoms.", "Electrons between the atoms, as in an electride, count as an atom's unless the density has a maximum there.", "The values leave out spin–orbit coupling."], "structure": {"cell": {"a": 5.693, "b": 8.045, "c": 5.708}, "sites": [["Sr", "4e", 0, 0.25, 0.4993], ["Ta", "4a", 0, 0, 0], ["O", "4e", 0, 0.25, 0.9712], ["O", "8g", 0.25, 0.0147, 0.25]], "relaxed_in": "r²SCAN", "starting_structure": "a calculated one from the Open Quantum Materials Database"}, "values": {"mean_charges_e": {"Sr": 1.62, "Ta": 2.59, "O": -1.4}, "mean_basin_volumes_Å3": {"Sr": 16.4, "Ta": 9.9, "O": 13.0}}, "ground_state": {"method": "r²SCAN", "program": "our DFT code", "energy_above_hull_meV_per_atom": 73, "magnetic_order": "none"}, "run_times": {"this_property": ["Our DFT code, r²SCAN single point with Bader charges (10 atoms, 9×9×9 k-mesh): 22 s on 4 vCPUs (AMD EPYC)."]}}